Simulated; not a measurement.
{"formula": "GaS2", "space_group": "P-1", "property": "large polarons", "method": {"name": "r²SCAN+rVV10, by Fröhlich's model and Feynman's solution of it, from the band masses, the Born charges and the vibrations at Γ, with the response to a field in r²SCAN", "program": "dft", "known_error": "In our tests on six simple semiconductors and halides, the electrons' coupling lay within 20% of the value that follows from measurements in five (listed by Devreese, arXiv:cond-mat/0004497) and was half of it in CuCl (whose measured phonon we took from memory), and holes, edges of d or f bands and compounds of Pb, Bi or Po weren't tested."}, "notes": ["Masses are in electron masses, at the polar phonons' energy from each band edge, and α is the Fröhlich coupling. The model leaves out short-range forces, which can trap a carrier whatever its α.", "Here k is in the reciprocal vectors of the cell that is given.", "The remaining notes are on the crystal's structure and ground state.", "The gap in r²SCAN+rVV10 is typically 20 to 30% too narrow, by our tests."], "caution": "Some of these results are doubtful; see the notes after them.", "values": {"electron_frohlich_coupling": 1.0, "electron_polaron_binding_meV": 28, "electron_polaron_mass_m_e": 0.53, "hole_frohlich_coupling": 2.2, "hole_polaron_binding_meV": 63, "hole_polaron_mass_m_e": 4.2, "mean_longitudinal_polar_phonon_meV": 27}, "structure": {"cell": {"a": 3.68, "b": 5.008, "c": 7.489, "alpha": 101.25, "beta": 96.86, "gamma": 96.01}, "sites": [["Ga", "2i", 0.21, 0.4938, 0.3301], ["S", "2i", 0.1502, 0.6793, 0.0863], ["S", "2i", 0.3166, 0.775, 0.6267]], "relaxed_in": "r²SCAN+rVV10", "starting_structure": "a calculated one from the Alexandria database"}, "ground_state": {"method": "r²SCAN+rVV10", "program": "dft", "energy_above_hull_meV_per_atom": 118, "magnetic_order": "none"}, "notes_on_the_results": {"notes": ["ε∞ is 5.37 and ε₀ is 8.56, and 1/ε∞ − 1/ε₀, as a mean over directions, is 0.0655. The longitudinal polar modes that screen most lie between 8 and 50 meV. One mean stands for them only roughly.", "Electrons, at the zone-boundary point k = (0, 0.5, 0): the conductivity mass is 0.41, and α uses ⟨√m⟩² = 0.48. Summed over the polar modes, α is 1.00, and with a mean phonon of 27 meV the length √(ħ/2mω) is 16.9 Å. The polaron is bound by 27.9 meV, and its mass is 0.53. With the band's anisotropy, the coupling adds to the polaron's mass, to first order, as α = 1.42 would in a round band. By direction and band, the masses run from about 0.20 to 1.5 or more, so one mass stands for them only roughly.", "Holes, at a point near k = (0.1, 0.29, 0.02): the conductivity mass is 2.5, and α uses ⟨√m⟩² = 2.2. Summed over the polar modes, α is 2.20, and with a mean phonon of 28 meV the length √(ħ/2mω) is 7.8 Å. The polaron is bound by 62.8 meV, and its mass is 4.2. With the band's anisotropy, the coupling adds to the polaron's mass, to first order, as α = 2.82 would in a round band. By direction and band, the masses run from about 1.1 to 4.3 or more, so one mass stands for them only roughly. At the zone-boundary point k = (0, 0.5, 0) the valence bands are within 0.04 eV of this edge, which a parabola with that conductivity mass wouldn't be, so the holes' values are rough.", "Each band within 0.12 eV of an edge is calculated out to 0.4 Å⁻¹ from it, and interpolated smoothly between the calculated directions. The conductivity mass is from the carriers' mean squared speed in those bands, by Boltzmann's weights. Their kT is set to two fifths of the phonons' energy, so that a parabolic band's current would be carried at that energy.", "For the coupling and the range of masses, a band is taken as a parabola in each direction, which understates α and the polaron's mass where it flattens further out. Where it doesn't reach the phonons' energy, the parabola is fitted where it comes nearest to that, and is rough. In the coupling, a split-off band counts by its Boltzmann factor at 300 K, or is left out if it's over 0.04 eV away and flat in some direction. A polaron's mass is the conductivity mass times the factor that Feynman's whole solution gives for the ellipsoid that best fits its band.", "With so narrow a calculated gap, ε∞ and a light band's mass can be far off, and the polarons' values with them."]}, "run_times": {"this_property": ["r²SCAN+rVV10 finite-difference Γ-point phonons with their ground state (6 atoms, 192 k-points): 51 s on 16 vCPUs (AMD EPYC).", "r²SCAN DFPT permittivity and Born charges with their ground state (6 atoms, 192 k-points, further k-points of its own for the field's response): 75 s on 16 vCPUs (Intel Xeon).", "r²SCAN+rVV10 single point with band energies, 2 runs (6 atoms, 72 k-points): 6 s (bands at 189 k-points) and 6 s (bands at 392 k-points) on 16 vCPUs (AMD EPYC).", "Together these used 37 vCPU-minutes."]}}